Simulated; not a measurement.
{"formula": "Ta3WIr4", "space_group": "Pmmm", "property": "orbital make-up of the electronic states", "method": {"name": "r²SCAN, with Löwdin's projections of the states", "program": "our DFT code", "known_error": "In our tests on 61 crystals, our DFT code and VASP agreed within 0.05 eV on a centre and 1 point on a share nine times in ten, but another choice of orbitals often changes a share by 10 to 60% of itself, and typically moves a centre by 0.1 eV, or by 0.3 for an early metal's d and 0.7 for a metal's p."}, "notes": ["Our DFT code projects the states on free atoms' orbitals, made orthogonal by Löwdin's method, and our own script averages over energy, so counts and shares are approximate.", "A shell's centre is the mean energy of the middle 80% of its filled states, over all its element's atoms, and its marks are the means around their 10% and 90% points. Its count includes its share of the bonds, so a formally empty shell has one too.", "Energies are from the Fermi level, and states are counted down to −12 eV, or −17 for Ta 5d and W 5d. A shell may have gaps between its marks, so its centre is a mean and needn't be a level. Weight in a distant band can pull a mark far out, and the centre too.", "Densities of states are of both spins, and are converged to about 5%, except beside narrow peaks and in dips. Those at the Fermi level are averaged over about 0.1 eV, so beside a steep edge they take in its tail.", "The rest of the states lies in shells that aren't named, such as most elements' outer s, or in no orbital, as between the atoms. Most metals' empty p shells aren't projected on, so their neighbours' counts and shares take in part of that weight.", "These states are calculated without spin–orbit coupling, which would split Ir 5d, Ta 5d and W 5d."], "structure": {"cell": {"a": 3.874, "b": 4.003, "c": 8.051}, "sites": [["Ta", "1a", 0, 0, 0], ["Ta", "2r", 0, 0.5, 0.2622], ["W", "1c", 0, 0, 0.5], ["Ir", "1f", 0.5, 0.5, 0], ["Ir", "1h", 0.5, 0.5, 0.5], ["Ir", "2s", 0.5, 0, 0.2527]], "relaxed_in": "r²SCAN", "starting_structure": "a calculated one from the Alexandria database"}, "values": {"filled_shells": {"Ta 5d": {"electrons_per_atom": 3.9, "centre_eV": -3.06, "lower_mark_eV": -5.9, "upper_mark_eV": -0.6}, "W 5d": {"electrons_per_atom": 4.9, "centre_eV": -2.9, "lower_mark_eV": -5.9, "upper_mark_eV": -0.6}, "Ir 5d": {"electrons_per_atom": 7.9, "centre_eV": -3.46, "lower_mark_eV": -5.7, "upper_mark_eV": -1.2}}, "states_at_the_fermi_level_per_eV_per_atom": 0.53, "mean_states_per_eV_per_atom_in_ranges_from_the_fermi_level": {"−1.5 to 0 eV": 0.89, "−0.3 to 0 eV": 0.57, "0 to 0.3 eV": 0.56, "0 to 1.5 eV": 0.5}, "shares_at_the_fermi_level_percent": {"Ta 5d": 44, "Ir 5d": 30, "W 5d": 13, "the rest": 13}, "states_at_the_fermi_level_per_eV_per_atom_of_its_element": {"Ta 5d": 0.62, "W 5d": 0.56, "Ir 5d": 0.32}}, "ground_state": {"method": "r²SCAN", "program": "our DFT code", "energy_above_hull_meV_per_atom": 19, "magnetic_order": "none"}, "notes_on_the_results": {"notes": ["Within 1.5 eV of the Fermi level the density of states, per eV and atom and averaged over about 0.1 eV, is highest (1.13) at −1.20 eV. Within 1.5 eV of the Fermi level it is lowest (0.36) at +1.00 eV."]}, "run_times": {"this_property": ["Our DFT code, r²SCAN single point with density of states (8 atoms, 405 k-points, 2,176-point k-mesh for the density of states): 23 s on 16 vCPUs (AMD EPYC)."]}}